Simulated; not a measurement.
{"formula": "SrCaSi2P4", "space_group": "I-4", "property": "refractive index and optical absorption", "method": {"name": "r²SCAN by independent particles, moved to HSE06's gap, without excitons, local fields, phonons or spin–orbit coupling", "program": "dft", "known_error": "In our tests on 54 crystals with direct gaps over 1.2 eV, it missed the refractive index measured below the gap by 3% on average, while Abbe numbers were about a quarter too high, and absorption near the edge was often only half the measured."}, "notes": ["The onsets share the error of HSE06's gap. In our tests on 150 semiconductors to which it gave 1 to 4 eV, HSE06 missed the measured gap by 0.3 eV on average, and was up to about 1 eV too narrow in ionic ones.", "The remaining notes are on the crystal's structure and ground state.", "The gap in r²SCAN is typically 20 to 30% too narrow, by our tests."], "structure": {"cell": {"a": 6.72, "c": 7.911}, "sites": [["Sr", "2a", 0, 0, 0], ["Ca", "2c", 0, 0.5, 0.25], ["Si", "2b", 0, 0, 0.5], ["Si", "2d", 0, 0.5, 0.75], ["P", "8g", 0.1649, 0.2437, 0.6318]], "relaxed_in": "r²SCAN", "starting_structure": "a calculated one from the Open Quantum Materials Database"}, "values": {"refractive_index_at_long_wavelengths": 2.9, "electronic_permittivity": 8.41, "refractive_index_at_589_nm": 3.22, "refractive_index_at_589_nm_by_polarisation": {"across c": 3.3, "along c": 3.05}, "birefringence_at_long_wavelengths": 0.216, "birefringence_at_589_nm": 0.245, "abbe_number": null, "onset_of_direct_absorption_at_1_per_μm_eV": 2.79, "onset_above_band_gap_eV": 0.76, "onset_of_direct_absorption_at_10_per_μm_eV": 3.0, "direct_absorption_at_589_nm_per_μm": 0, "efficiency_of_an_ideal_solar_cell_0.5_μm_thick_by_direct_absorption_percent": 7.1}, "ground_state": {"method": "r²SCAN", "program": "dft", "energy_above_hull_meV_per_atom": 32, "magnetic_order": "none"}, "notes_on_the_results": {"notes": ["Every transition is moved up by 0.44 eV, which makes the least direct gap 2.15 eV, as in HSE06. The band gap in HSE06 is 2.03 eV, and without phonons nothing is absorbed between the two.", "The transition across r²SCAN's least direct gap, at Γ, is forbidden or nearly so: its Kane energy 2|p|²/m is under 0.01 eV. The first transition at that point whose mean Kane energy is 1 eV or more lies 1.02 eV higher.", "Direct absorption that is under 1 per μm, but can still matter in a thick piece, begins at the least direct gap of 2.15 eV.", "The polarisations' onsets lie close together: their spread, from where one reaches 1 per μm to where all do, is 0.02 eV.", "Up to 9 eV, the mean ε₂, smoothed, has a peak of 16 at 4.8 eV.", "The mean index rises by 0.3210 from 656 to 486 nm, for an Abbe number of 6.9, which doesn't count, since the crystal absorbs at or near those wavelengths.", "Sunlight (AM1.5G) offers 13.9 mA/cm² above the band gap of 2.03 eV, of which a film 500 nm thick on a mirror, with no reflection at its front, absorbs 4.5 by direct transitions. With only the radiative loss of a perfect absorber with that gap, a film's efficiency would be 7.1%."]}, "run_times": {"this_property": ["HSE06 single point with band energies (8 atoms, 4×4×4 k-mesh, bands at 2 k-points): 18 s on 16 vCPUs (AMD EPYC).", "r²SCAN single point with independent-particle optics, 2 runs (8 atoms, 108 k-points): 11 s (1 k-point for the optics, 24 empty bands) and 74 s (44 empty bands) on 4 vCPUs (AMD EPYC).", "Together these used 10 vCPU-minutes."]}}